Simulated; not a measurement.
{"property": "adsorption energy beyond DFT", "adsorbate": "SiMe3(OMe)", "adsorbate_name": "methoxytrimethylsilane", "adsorbate_formula": "C4H12OSi", "surface": "α-quartz SiO₂(0001) with 9.7 geminal silanols per nm²", "series": ["Adsorption of trimethylsilyl compounds, Me3SiX, on α-quartz SiO₂(0001) with 9.7 geminal silanols per nm², changing the group X", "Adsorption of SiMe3(OMe) on hydroxylated SiO₂, changing its form and face"], "definition": "The energy of the slab with one adsorbate, less those of the relaxed clean slab and the free adsorbate, so that a negative one means binding. It has no zero-point, thermal or spin–orbit term.", "slab": "The slab was cut from the bulk crystal, with five planes of Si. Its lowest layers are held at the bulk's places, and their cut bonds are capped with OH. Its top was annealed with the learned potential PET-MAD-S 1.6, and r²SCAN+rVV10 then chose among several forms. Its cell has 35 Si, 84 O and 28 H, and one adsorbate on one side, which is 0.70 per nm².", "structures": "A value beyond DFT is from single points on r²SCAN+rVV10's lattice and structures, and not at its own minimum. The structure with the adsorbate is the lowest found in which it stays whole, from poses that learned potentials proposed. No atom of it is within bonding distance of the surface. It accepts 1 hydrogen bond.", "methods": {"RPA": "Exact exchange and the RPA's correlation on PBEsol's orbitals, with PAW, cutoffs of 570 eV for the orbitals and 200 eV for the response, and the DFT code's own corrections for that cutoff and for the mesh. It takes the whole slab, without spin, in a cell 26 Å high, with the Γ point, and the free adsorbate in a box. rSE adds renormalised single excitations.", "CCSD(T)-corrected": "The slab's value in RPA+rSE, plus CCSD(T)'s less RPA+rSE's on the slab's atoms that lie round the adsorbate, which are cut alike from the clean slab. With H on their 9 cut bonds they make a cluster of 4 separate pieces, H8O6Si3, H4O3Si, H4O2Si and H2O. CCSD(T) is MP2, extrapolated from triple- and quadruple-zeta sets with half of the counterpoise correction, plus its difference from MP2 in the smaller set, with frozen cores, frozen natural orbitals and a tolerance of 1 meV. The sets are correlation-consistent, with diffuse functions on O. The cluster's RPA is extrapolated like its MP2, and its functionals take the larger set.", "the functionals": "Plane-wave PAW DFT, with a dipole correction and Gaussian smearing of 0.01 eV, extrapolated to none. r²SCAN+rVV10 relaxed the slabs at a cutoff of 570 eV with the Γ point. rev-vdW-DF2, RPBE-D3, HSE06-D3 and ωB97M-V are self-consistent single points on those structures, at 510 eV (570 for ωB97M-V). D3 is the dftd3 library's, with zero damping for RPBE and Becke–Johnson damping for HSE06. The free adsorbate is in a box, at Γ, relaxed from a conformer that the learned potential OrbMol chose. The DFT code's cutoffs are the middle of a smooth edge, and its single points have its search for lower electronic states. The slab's runs have no spin, and that with the adsorbate was tested for a magnetic state."}, "known_errors": {"beyond DFT": "This sort of face and adsorbate is unchecked against measurements. Against 14 measured energies of small molecules on hydroxylated silica, CCSD(T)-corrected erred by 0.43 eV (79%) on average, nearly all by binding too strongly, which missed our marks; r²SCAN+rVV10 erred by 0.51 eV (95%) in the same cases. All but one set a powder against the best site of one patch of glass, which is a hollow or a strained Si. In tests of convergence alone, a finer mesh or a higher response cutoff moved the RPA by 0.01 eV (1%) on average. A larger cluster moved the corrected value by 0.01 eV (1%). It also keeps the difference between RPA+rSE in plane waves and in Gaussians, which was 0.02 eV (2%) on average and 0.09 eV at most.", "the functionals": "Against 14 measured energies of small molecules on hydroxylated silica, r²SCAN+rVV10 failed our check. It missed them by 0.51 eV on average (95% of their mean), mostly binding too strongly, and changes between like cases by 0.30 eV (326%). The other methods' errors in the energies were 83% in rev-vdW-DF2, 78% in RPBE-D3, 101% in HSE06-D3 and 93% in ωB97M-V. All but one of those cases set a powder against the best site of a small patch of glass, which has deep hollows and strained Si. They leave out additions across a Si–O bond, by a rule made after the first results. On quartz, the one crystal, r²SCAN+rVV10's error was 5%. None of those adsorbates had Si. In 76 adsorptions of molecules on silicon and, less often, its oxide and nitride, mostly weak ones, the mean differences from our values corrected to CCSD(T) were 8% (0.05 eV) for r²SCAN+rVV10, 10% for rev-vdW-DF2, 12% for ωB97M-V, 15% for RPBE-D3 and 17% for HSE06-D3. In 70 random cases, two searches that were at least as thorough as this one differed by over 0.05 eV in five (by up to 1.2 eV, or about 50%), and in a sixth only one of them found a minimum with the molecule whole. So a lower structure is missed in a few per cent or more. In 25 cases, 1.3 to 2 times the area moved the energy by 0.02 eV on average (1%), and 0.19 at most. In 27 cases on nine crystalline faces, a slab half as thick again moved it by 0.01 eV on average (1%) and 0.08 at most, but on rutile TiO₂(110) the thickness moved it by up to 0.3 eV (12%)."}, "adsorption_energy_eV": {"CCSD(T)-corrected": -0.56, "RPA+rSE": -0.59, "RPA": -0.46, "r²SCAN+rVV10": -0.67, "rev-vdW-DF2": -0.6, "RPBE-D3": -0.56, "HSE06-D3": -0.68, "ωB97M-V": -0.65}, "agreement": "All the methods agree on the sign.", "by_how_much_each_binds_more_than_that_CCSD(T)_value_percent": {"RPA+rSE": 5, "RPA": -18, "r²SCAN+rVV10": 20, "rev-vdW-DF2": 7, "RPBE-D3": 0, "HSE06-D3": 21, "ωB97M-V": 16}, "parts_of_RPA+rSE_eV": {"without_correlation": 0.42, "RPA_correlation": -0.88, "single_excitations": -0.13}, "the_cluster": {"adsorption_energy_on_it_alone_eV": {"r²SCAN+rVV10": -0.35, "ωB97M-V": -0.31, "Hartree–Fock": 0.34, "MP2": -0.27, "RPA": -0.18, "RPA+rSE": -0.31, "CCSD(T)": -0.27}, "the_slab's_CCSD(T)_value_with_r²SCAN+rVV10_in_place_of_RPA+rSE_eV": -0.59, "whole_counterpoise_correction_of_extrapolated_MP2_eV": 0.018, "largest_T1_diagnostic": 0.012, "structure": {"about": "In Å, with z along the outward normal. The cluster's last 9 H are its caps.", "adsorbate": ["Si 0.00 0.00 0.00", "C 0.68 0.06 1.73", "H 0.14 0.78 2.34", "H 1.73 0.35 1.73", "H 0.60 -0.91 2.23", "C 0.24 1.62 -0.87", "H -0.03 1.54 -1.93", "H -0.38 2.40 -0.43", "H 1.28 1.96 -0.82", "C -1.78 -0.55 0.03", "H -2.38 0.16 0.60", "H -1.89 -1.53 0.52", "H -2.19 -0.62 -0.97", "C 0.78 -2.50 -0.76", "O 0.92 -1.08 -0.89", "H 0.87 -2.80 0.29", "H 1.59 -2.97 -1.32", "H -0.18 -2.83 -1.16"], "cluster": ["Si 0.02 2.02 -5.83", "O 1.09 3.10 -5.30", "O 0.47 -3.55 -4.50", "O -0.45 1.17 -4.54", "Si -0.77 -4.48 -4.05", "Si -1.74 0.30 -4.07", "Si 2.98 -1.26 -4.01", "Si 2.03 3.49 -4.04", "O -1.74 -3.65 -3.04", "O -2.63 1.26 -3.07", "O 2.91 -5.16 -3.06", "O 2.25 -0.27 -2.96", "O 1.11 4.40 -3.03", "H -2.70 -3.86 -3.09", "H -3.58 1.07 -3.07", "H 1.96 -5.36 -3.09", "H 1.69 -0.61 -2.20", "H 0.15 4.20 -3.02", "O -1.14 -0.99 -3.35", "O 3.67 -2.55 -3.29", "O 2.81 2.28 -3.31", "O -0.01 -5.73 -3.34", "H -1.56 -1.86 -3.24", "H 3.27 -3.44 -3.20", "H 2.46 1.37 -3.13", "H -0.41 -6.60 -3.17", "H 0.66 1.18 -6.87", "H -1.17 2.67 -6.44", "H 0.75 -3.05 -5.27", "H -1.57 -4.81 -5.26", "H -2.57 0.04 -5.27", "H 2.08 -1.58 -5.14", "H 4.14 -0.51 -4.55", "H 3.15 4.34 -4.50", "H 3.46 -5.69 -3.64"]}}, "run_times": ["r²SCAN+rVV10 and ωB97M-V on capped clusters or the free adsorbate, in a quadruple-zeta basis, in the DFT code (53 atoms): 11 s on one H100.", "r²SCAN+rVV10 and ωB97M-V on capped clusters or the free adsorbate, in a quadruple-zeta basis, in the DFT code (18 atoms): 7 s on one H200.", "MP2 on capped clusters or the adsorbate, in triple- and quadruple-zeta bases, in the DFT code (53 atoms): 183 s on one H100.", "MP2 on capped clusters or the adsorbate, in triple- and quadruple-zeta bases, in the DFT code (18 atoms): 12 s on one H200.", "the RPA on PBEsol's orbitals, for capped clusters or the adsorbate, in triple- and quadruple-zeta bases, in the DFT code (53 atoms): 173 s on one H100.", "the RPA on PBEsol's orbitals, for capped clusters or the adsorbate, in triple- and quadruple-zeta bases, in the DFT code (18 atoms): 15 s on one H200.", "CCSD(T) on capped clusters or the free adsorbate, in a triple-zeta basis, in the DFT code (53 atoms): 38 s on one H100.", "CCSD(T) on capped clusters or the free adsorbate, in a triple-zeta basis, in the DFT code (18 atoms): 11 s on one H200.", "the RPA on PBEsol's orbitals, in the DFT code (165 atoms): 96 s on one H100.", "the RPA on PBEsol's orbitals, in the DFT code (147 atoms): 85 s on one H200.", "the RPA on PBEsol's orbitals, for the free adsorbate, in the DFT code (18 atoms): 50 s on one H100."]}